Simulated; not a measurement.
{"formula": "MnN2Cl2", "space_group": "C2/m", "property": "relaxed structure and formation energy", "method": {"name": "r²SCAN+rVV10", "program": "dft", "known_error": "On layered crystals in our tests, it missed measured formation enthalpies by 0.08 eV per atom and volumes by 1.9% on average. Its competing phases and elements may have used any of our builds. Put on one zero, their energies agreed within 0.13 meV per atom in nine of ten, but about one magnetic run in fifty ended in another state."}, "notes": ["A learned potential took the relaxation's first steps, and DFT finished it. No distortion of lower symmetry was looked for, except any that an order of spins or orbitals brings, so the crystal may be unstable against one.", "The hull is built from a list of measured and predicted phases of these elements, in the same method. Most of those were relaxed by a learned potential and then loosely by DFT, which in a few left the potential's cell as it was.", "In our tests the cohesive energies of 22 transition metals missed by 0.4 eV per atom on average, and a compound carries its elements' errors in proportion.", "Our list of phases has no other structure of this formula, so none was compared.", "Its gap is called direct or indirect in the zone of the magnetic cell, which is 4 times as large as the crystal's primitive cell and folds its bands.", "Without a U, the gap in r²SCAN+rVV10 of a compound with moments on an open d shell can be several times too narrow.", "r²SCAN+rVV10 can choose the wrong magnetic order, or give one to a crystal that really has none."], "caution": "Some of these results are doubtful; see the notes after them.", "structure": {"cell": {"a": 6.36, "b": 3.653, "c": 9.273, "beta": 96.99}, "sites": [["Mn", "2a", 0, 0, 0], ["N", "4i", 0.0502, 0, 0.4561], ["Cl", "4i", 0.3594, 0, 0.151]], "relaxed_in": "r²SCAN+rVV10", "before_relaxation": {"source": "a calculated one from the Alexandria database", "space_group": "C2/m", "cell": {"a": 6.463, "b": 3.723, "c": 10.457, "beta": 92.28}, "sites": [["Mn", "2a", 0, 0, 0], ["N", "4i", 0.035, 0, 0.4522], ["Cl", "4i", 0.3419, 0, 0.1318]]}}, "values": {"formation_energy_eV_per_atom": -1.015, "energy_above_hull_meV_per_atom": 5, "cohesive_energy_eV_per_atom": 4.15, "band_gap_eV": 3.34, "gap_is_direct": false, "least_direct_gap_eV": 3.36, "density_g_per_cm3": 2.39, "volume_Å3_per_atom": 21.39, "magnetic_order": "antiferromagnetic", "kind_of_order_is_decided_in_this_method": true, "net_moment_μB_per_formula_unit": 0.0, "dimensions_of_bonding": 2, "is_polar": false, "nearest_neighbours_Å": {"N–N": 1.09, "Mn–Cl": 2.53}, "neighbours": {"Mn": "6 Cl at 2.53 Å [MnCl₆ octahedron]", "N": "1 N at 1.09 Å", "Cl": "3 Mn at 2.53 Å"}, "shortest_distances_of_other_pairs_Å": {"Mn–Mn": 3.65}, "lowest_mixture_of_other_formulas": [{"formula": "MnCl2", "space_group": "R-3m", "share_of_atoms": 0.6, "formation_energy_eV_per_atom": -1.669, "structure_is_from": "the Materials Project"}, {"formula": "N2", "space_group": "P4_2/mnm", "share_of_atoms": 0.4, "formation_energy_eV_per_atom": -0.047, "structure_is_from": "the Materials Project"}], "energy_above_that_mixture_meV_per_atom": 5}, "notes_on_the_results": {"notes": ["Through its 6 Cl, Mn shares edges with 6 Mn. That count leaves out N.", "The strongest bonds, judged by their lengths, form layers and separate N₂ groups, and the shortest contact between those is N–N at 3.16 Å. That joins two of one kind of part, and not parts of different kinds.", "The formation energy is relative to antiferromagnetic δ-Mn (lower in r²SCAN+rVV10 than its usual form), N₂ molecules and Cl₂ molecules.", "In its magnetic order, a distortion shifts atoms by up to 0.01 Å, which is averaged out in the structure that is given."]}, "run_times": {"relaxation_and_ground_state": ["The learned potential PET-OMat, first guess at the structure, which DFT may not use (5 atoms): 9 s on 4 vCPUs (AMD EPYC).", "r²SCAN+rVV10 single point, 10 runs (spin-polarised): from 4 s (10 atoms, 60 k-points, light settings) to 8 s (5 atoms, 72 k-points) on 4 vCPUs (AMD EPYC), summing to 51 s.", "r²SCAN+rVV10 single point, 8 runs (spin-polarised, light settings): from 3 s (10 atoms, 60 k-points) to 12 s (5 atoms, 384 k-points) on 16 vCPUs, summing to 47 s.", "r²SCAN+rVV10 relaxation (5 atoms, 72 k-points, spin-polarised, 10 steps): 12 s on 4 vCPUs (AMD EPYC).", "r²SCAN+rVV10 relaxation, 7 runs (spin-polarised): from 3 s (5 atoms, 98 k-points, 2 steps) to 25 s (20 atoms, 96 k-points, 5 steps) on 16 vCPUs, summing to 59 s.", "r²SCAN+rVV10 single point with band energies, 3 runs (20 atoms, 96 k-points, spin-polarised): from 12 s (bands at 34 k-points) to 28 s (bands at 11 k-points) on 16 vCPUs, summing to 53 s.", "Together these used 47 vCPU-minutes."]}}